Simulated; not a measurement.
{"formula": "C8H34Co4N4O18P6", "space_group": "P-1", "property": "band gap and magnetic moments under pressure", "method": {"name": "r²SCAN+rVV10, from cells of slightly less and more volume with the shape and atoms relaxed, at 0 K", "program": "dft", "known_error": "In our tests of r²SCAN on nine mostly stiff crystals without moments, the gap's dE/d ln V was on average 1.0 eV from the measured one and its dE/dP 7 meV per GPa, though a soft crystal's error per GPa can be many times that, and those tests say nothing of a magnet's slopes."}, "notes": ["Its molecules, chains or layers are only weakly bound to one another, so the modulus, and any slope per GPa, is rough.", "The remaining notes are on the crystal's structure and ground state.", "Without a U, the gap in r²SCAN+rVV10 of a compound with moments on an open d shell can be several times too narrow.", "r²SCAN+rVV10 can choose the wrong magnetic order, or give one to a crystal that really has none."], "caution": "Some of these results are doubtful; see the notes after them.", "structure": {"cell": {"a": 7.608, "b": 8.712, "c": 11.851, "alpha": 75.55, "beta": 78.46, "gamma": 69.29}, "sites": [["N", "2i", 0.0527, 0.2241, 0.1778], ["N", "2i", 0.325, 0.013, 0.4637], ["H", "2i", 0.0228, 0.2363, 0.2658], ["H", "2i", 0.0263, 0.9935, 0.7764], ["H", "2i", 0.0591, 0.6279, 0.4452], ["H", "2i", 0.0788, 0.6808, 0.9764], ["H", "2i", 0.1124, 0.03, 0.0852], ["H", "2i", 0.123, 0.5328, 0.8849], ["H", "2i", 0.1456, 0.5309, 0.2588], ["H", "2i", 0.1326, 0.2248, 0.8168], ["H", "2i", 0.17, 0.2611, 0.1426], ["H", "2i", 0.1816, 0.0826, 0.4532], ["H", "2i", 0.2224, 0.9712, 0.2153], ["H", "2i", 0.2365, 0.6888, 0.8434], ["H", "2i", 0.2689, 0.8868, 0.6348], ["H", "2i", 0.2956, 0.086, 0.6236], ["H", "2i", 0.3529, 0.9028, 0.4347], ["H", "2i", 0.3905, 0.236, 0.4233], ["H", "2i", 0.4262, 0.1393, 0.3017], ["Co", "2i", 0.4653, 0.388, 0.6623], ["Co", "2i", 0.4752, 0.7623, 0.9857], ["C", "2i", 0.0934, 0.0452, 0.1756], ["C", "2i", 0.1075, 0.6615, 0.8865], ["C", "2i", 0.3505, 0.9699, 0.5901], ["C", "2i", 0.4431, 0.1165, 0.394], ["P", "2i", 0.1554, 0.6514, 0.5262], ["P", "2i", 0.3198, 0.5141, 0.1866], ["P", "2i", 0.3131, 0.1352, 0.8524], ["O", "2i", 0.0195, 0.7931, 0.585], ["O", "2i", 0.2144, 0.4849, 0.6125], ["O", "2i", 0.2975, 0.6844, 0.1059], ["O", "2i", 0.3277, 0.6994, 0.456], ["O", "2i", 0.3209, 0.205, 0.9568], ["O", "2i", 0.3221, 0.9522, 0.8835], ["O", "2i", 0.3435, 0.3753, 0.1219], ["O", "2i", 0.475, 0.4633, 0.2659], ["O", "2i", 0.4599, 0.1659, 0.7478]], "relaxed_in": "r²SCAN+rVV10", "starting_structure": "a measured one from the Crystallography Open Database"}, "values": {"gap_slope_with_pressure_meV_per_GPa": -8.8, "gap_slope_with_log_volume_eV": 0.17, "least_direct_gap_slope_with_log_volume_eV": 0.14, "log_moment_slope_with_log_volume": 0.01, "hydrostatic_bulk_modulus_GPa": 19.1}, "ground_state": {"method": "r²SCAN+rVV10", "program": "dft", "energy_above_hull_meV_per_atom": 114, "band_gap_eV": 2.35, "magnetic_order": "antiferromagnetic", "kind_of_order_is_decided_in_this_method": false}, "notes_on_the_results": {"notes": ["With 2% less and more volume (steps of 0.02 in ln V), and the shape and atoms relaxed, in the same magnetic order, the pressure changes by +0.40 and −0.36 GPa, which is a bulk modulus of 19.1 GPa. Each 1% of volume changes a by 0.38%, b by 0.18% and c by 0.45%, and the angles too.", "The r²SCAN+rVV10 gap changes by −3 meV when squeezed and by +3 meV when stretched, so dE/d ln V is 0.17 eV and dE/dP is −8.8 meV per GPa.", "The least direct gap changes by −3 meV when squeezed and by +3 meV when stretched, so its dE/d ln V is 0.14 eV and its dE/dP is −7.4 meV per GPa.", "The integral of the spin density's size, which is 0.16 μB per atom, changes by −0.02% when squeezed and by +0.02% when stretched, so d ln m/d ln V is 0.01.", "A slope of under 1 eV in the volume is within the method's error, so even its sign is unsure.", "The remaining notes are on the crystal's structure and ground state.", "The magnetic order is undecided, since the lowest states are too close to rank with confidence.", "The gap depends on the order: in r²SCAN+rVV10 and on the same k-points, another state, with a net moment of 3.0 μB per formula unit, has a gap that is 0.09 eV narrower."]}, "run_times": {"this_property": ["r²SCAN+rVV10 relaxation in a fixed cell, 11 runs (74 atoms, 60 k-points, spin-polarised): from 3.1 min (5 steps) to 17 min (9 steps) on 16 vCPUs, summing to 2.1 h.", "r²SCAN+rVV10 single point with band energies, 3 runs (74 atoms, 60 k-points, bands at 38 k-points, spin-polarised): 2.4 to 5.2 min each on 16 vCPUs, summing to 12 min.", "Together these used 37 vCPU-hours."]}}